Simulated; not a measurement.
{"material": "amorphous SiO₂ on Ge", "family": "amorphous insulators on silicon, germanium and other cubic channels", "design": {"channel": "Ge", "host": "Si", "guest": null, "share": 0.2, "nitrogen": 0}, "what": "one periodic stack of amorphous SiO₂ and Ge(001), with two interfaces", "formula": "Ge88O110Si47", "method": "A stack is periodic, with two abrupt interfaces on Ge(001), and has no native oxide, interlayer, hydrogen or fixed charge. The insulator has just enough extra anions to take the electrons of the faces' cut bonds. The insulator was melted and quenched between the faces by the learned potential PET-MAD, with every mass set to 25 u, under restraints that keep the channel whole, its back bonds free of anions, the anions apart and the film unpolarised. Then r²SCAN relaxed it for up to about eight steps at one k-point, with the channel's inner planes held, and lined up the two sides by the potentials at their atoms. The insulator's edges are medians over 6 cells of the glass alone, which PET-MAD quenched and r²SCAN relaxed. They are from PBE0 with 1/ε∞ of exact exchange, in one snapshot of PET-MAD's zero-point and 300 K vibrations. The channel's edges are HSE06's at r²SCAN's lattice, with the valence edge raised as spin–orbit coupling raises r²SCAN's. The code is our DFT code, but for the channel's lattice and spin–orbit shift and the glass's ε∞, which are VASP's.", "check_against_measurements": {"summary": "This method failed its check, against internal photoemission from one group on 12 channels and photoemission from seven groups on silicon. Between channels, a change in the insulator's conduction edge over the channel's valence edge was 0.68 eV off (root mean square), where 0.5 was allowed and predicting no change gives 0.70. A change of insulator was 0.69 eV off for electrons, against 0.64, and 0.87 for holes, against 0.92. Without silica, both were about twice as far off as predicting no change. Against internal photoemission, the conduction edges of insulators other than silica lay 0.5 eV too low on silicon, on average, and 0.5 eV too high on germanium. Barriers for holes were 0.7 eV too high on average, and Al₂O₃'s and HfO₂'s on silicon 0.9 to 2.3 eV too high. Nine of the alloy channels weren't compared, SiGe among them. The channel's gap, which the barrier for electrons subtracts, is unchecked, as are the density, the permittivity and the bonds.", "properties": {}}, "caveats": ["The potential feels no long-range field, and it sets where the ions near the interface end up, and so the interface's dipole. Melting eight pairs again in r²SCAN moved their mean barriers by up to 0.7 eV, and the standard errors leave that out.", "A stack has a gap if r²SCAN gives it over 0.3 eV at its one k-point. The others are averaged in, and the mean is unsound if they are the majority.", "By our own rule, a cell is partly crystallised if its cations' strongest Bragg peak is over half a perfect crystal's. Glassy ones have 0.15 to 0.4 of it, and some lie between.", "The hybrid's gaps of these glasses can miss those of real films by about 2 eV either way. Silica's is 9.9 eV against a measured 8.9 (Afanas'ev and Stesmans, 2000)."], "this_stack": {"electron_barrier_ev": 5.068, "hole_barrier_ev": 4.144, "r2scan_gap_at_one_k_point_ev": 0.466}, "mean_of_all_stacks": {"electron_barrier_ev": 4.384, "hole_barrier_ev": 4.828, "percent_with_a_gap": 60.0}, "partly_crystallised": false, "strongest_bragg_peak_of_the_cations": 0.213, "mean_atom_of_the_channel_faces": {"bonds_to_insulator_anions": 2.062, "bonds_to_insulator_cations": 0.0, "bonds_along_the_face": 0.0, "share_with_under_four_bonds": 0.0}, "largest_force_left_ev_angstrom": 0.046, "quench_ps": 13.8, "structure_from_learned_potential": {"lattice_angstrom": [[11.361, 0.0, 0.0], [0.0, 11.361, 0.0], [0.0, 0.0, 32.943]], "sites_fractional": [["Ge", 0.0003, 0.9847, 0.4366], ["Ge", 0.268, 0.2768, 0.4303], ["Ge", 0.9994, 0.4733, 0.4369], ["Ge", 0.2886, 0.7704, 0.4261], ["Ge", 0.4309, 0.998, 0.4511], ["Ge", 0.7855, 0.272, 0.434], ["Ge", 0.4872, 0.4748, 0.4321], ["Ge", 0.754, 0.7732, 0.431], ["Ge", 0.1258, 0.3757, 0.3867], ["Ge", 0.3808, 0.1268, 0.3916], ["Ge", 0.1364, 0.8796, 0.3888], ["Ge", 0.3918, 0.6238, 0.3871], ["Ge", 0.636, 0.3728, 0.3905], ["Ge", 0.8833, 0.1222, 0.3914], ["Ge", 0.6138, 0.9071, 0.3934], ["Ge", 0.885, 0.6263, 0.3953], ["Ge", 0.0019, 0.2476, 0.3458], ["Ge", 0.254, 0.0079, 0.3457], ["Ge", 0.0043, 0.7511, 0.3477], ["Ge", 0.2535, 0.5045, 0.3458], ["Ge", 0.5073, 0.2501, 0.3469], ["Ge", 0.7532, 0.0024, 0.3466], ["Ge", 0.514, 0.7581, 0.3466], ["Ge", 0.7545, 0.5061, 0.3478], ["Ge", 0.125, 0.125, 0.3018], ["Ge", 0.375, 0.375, 0.3018], ["Ge", 0.125, 0.625, 0.3018], ["Ge", 0.375, 0.875, 0.3018], ["Ge", 0.625, 0.125, 0.3018], ["Ge", 0.875, 0.375, 0.3018], ["Ge", 0.625, 0.625, 0.3018], ["Ge", 0.875, 0.875, 0.3018], ["Ge", 0.0, 0.0, 0.2586], ["Ge", 0.25, 0.25, 0.2586], ["Ge", 0.0, 0.5, 0.2586], ["Ge", 0.25, 0.75, 0.2586], ["Ge", 0.5, 0.0, 0.2586], ["Ge", 0.75, 0.25, 0.2586], ["Ge", 0.5, 0.5, 0.2586], ["Ge", 0.75, 0.75, 0.2586], ["Ge", 0.125, 0.375, 0.2155], ["Ge", 0.375, 0.125, 0.2155], ["Ge", 0.125, 0.875, 0.2155], ["Ge", 0.375, 0.625, 0.2155], ["Ge", 0.625, 0.375, 0.2155], ["Ge", 0.875, 0.125, 0.2155], ["Ge", 0.625, 0.875, 0.2155], ["Ge", 0.875, 0.625, 0.2155], ["Ge", 0.0, 0.25, 0.1724], ["Ge", 0.25, 0.0, 0.1724], ["Ge", 0.0, 0.75, 0.1724], ["Ge", 0.25, 0.5, 0.1724], ["Ge", 0.5, 0.25, 0.1724], ["Ge", 0.75, 0.0, 0.1724], ["Ge", 0.5, 0.75, 0.1724], ["Ge", 0.75, 0.5, 0.1724], ["Ge", 0.125, 0.125, 0.1293], ["Ge", 0.375, 0.375, 0.1293], ["Ge", 0.125, 0.625, 0.1293], ["Ge", 0.375, 0.875, 0.1293], ["Ge", 0.625, 0.125, 0.1293], ["Ge", 0.875, 0.375, 0.1293], ["Ge", 0.625, 0.625, 0.1293], ["Ge", 0.875, 0.875, 0.1293], ["Ge", 0.0015, 0.9997, 0.0834], ["Ge", 0.25, 0.2534, 0.09], ["Ge", 0.9845, 0.5116, 0.0888], ["Ge", 0.2423, 0.7663, 0.0854], ["Ge", 0.5067, 0.9915, 0.0863], ["Ge", 0.7506, 0.2559, 0.0858], ["Ge", 0.4973, 0.4998, 0.0883], ["Ge", 0.7484, 0.7557, 0.0833], ["Ge", 0.1218, 0.3897, 0.0552], ["Ge", 0.3854, 0.1322, 0.0518], ["Ge", 0.1248, 0.8857, 0.0335], ["Ge", 0.3807, 0.6404, 0.0513], ["Ge", 0.6181, 0.3782, 0.0443], ["Ge", 0.8863, 0.1399, 0.043], ["Ge", 0.6265, 0.8766, 0.0363], ["Ge", 0.8745, 0.6324, 0.0398], ["Ge", 0.0402, 0.2647, 0.0042], ["Ge", 0.2586, 0.0476, 0.0016], ["Ge", 0.0268, 0.7177, 0.9925], ["Ge", 0.2349, 0.5283, 0.0178], ["Ge", 0.518, 0.2266, 0.0033], ["Ge", 0.7437, 0.0353, 0.0016], ["Ge", 0.5053, 0.7222, 0.9991], ["Ge", 0.721, 0.5202, 0.0034], ["O", 0.8464, 0.007, 0.9616], ["O", 0.3045, 0.5916, 0.5148], ["O", 0.9456, 0.8628, 0.8762], ["Si", 0.4334, 0.3745, 0.8221], ["O", 0.0123, 0.0996, 0.9114], ["O", 0.4195, 0.6949, 0.6936], ["O", 0.5994, 0.796, 0.5465], ["Si", 0.2959, 0.3116, 0.9637], ["Si", 0.5655, 0.4268, 0.6522], ["O", 0.8225, 0.7773, 0.5298], ["O", 0.2054, 0.0834, 0.7679], ["Si", 0.3649, 0.5586, 0.5587], ["Si", 0.6487, 0.7001, 0.8771], ["O", 0.5093, 0.1275, 0.7134], ["Si", 0.891, 0.2333, 0.7764], ["O", 0.8858, 0.3428, 0.6462], ["O", 0.6877, 0.9835, 0.6829], ["O", 0.1374, 0.0995, 0.6942], ["O", 0.501, 0.0749, 0.6438], ["O", 0.0667, 0.0528, 0.4786], ["O", 0.0523, 0.4915, 0.6243], ["O", 0.3785, 0.3442, 0.7791], ["Si", 0.7756, 0.086, 0.5672], ["Si", 0.9854, 0.7377, 0.8949], ["Si", 0.4493, 0.1929, 0.6709], ["O", 0.8135, 0.5322, 0.746], ["O", 0.3291, 0.6558, 0.8858], ["Si", 0.1745, 0.1301, 0.6477], ["Si", 0.1946, 0.1002, 0.4946], ["Si", 0.1022, 0.7778, 0.563], ["O", 0.8372, 0.8398, 0.6516], ["O", 0.5197, 0.2722, 0.8402], ["O", 0.3574, 0.8853, 0.9006], ["O", 0.2831, 0.8966, 0.8127], ["O", 0.5963, 0.5932, 0.7567], ["Si", 0.233, 0.9913, 0.5761], ["O", 0.8914, 0.3717, 0.4564], ["O", 0.8282, 0.1366, 0.8056], ["O", 0.6399, 0.4682, 0.6124], ["O", 0.8402, 0.0169, 0.5301], ["O", 0.6782, 0.7154, 0.4732], ["O", 0.1964, 0.2096, 0.984], ["O", 0.8228, 0.2206, 0.9331], ["O", 0.4233, 0.2487, 0.9602], ["O", 0.2364, 0.3735, 0.9261], ["Si", 0.3619, 0.0215, 0.9155], ["O", 0.72, 0.1957, 0.4745], ["O", 0.0917, 0.6703, 0.5314], ["Si", 0.5355, 0.6232, 0.799], ["O", 0.661, 0.3757, 0.5405], ["Si", 0.2064, 0.382, 0.8776], ["O", 0.7098, 0.5779, 0.8918], ["O", 0.0668, 0.2151, 0.6317], ["O", 0.5433, 0.2879, 0.649], ["Si", 0.8135, 0.9055, 0.8652], ["Si", 0.2061, 0.6428, 0.8606], ["O", 0.5476, 0.4871, 0.4813], ["Si", 0.7739, 0.7095, 0.6516], ["O", 0.6135, 0.6182, 0.9832], ["O", 0.6252, 0.6917, 0.8293], ["Si", 0.9115, 0.4734, 0.6256], ["O", 0.6441, 0.4663, 0.692], ["O", 0.1394, 0.0541, 0.8418], ["O", 0.3677, 0.1033, 0.825], ["O", 0.3698, 0.9993, 0.5867], ["Si", 0.9238, 0.2084, 0.6308], ["O", 0.1864, 0.2986, 0.7381], ["O", 0.3676, 0.0104, 0.9655], ["O", 0.7316, 0.8107, 0.8879], ["O", 0.098, 0.5063, 0.4776], ["O", 0.8791, 0.0919, 0.6575], ["O", 0.5075, 0.2576, 0.5022], ["Si", 0.3522, 0.5724, 0.6834], ["O", 0.9214, 0.6313, 0.8711], ["O", 0.7882, 0.4888, 0.8235], ["O", 0.3231, 0.4154, 0.996], ["O", 0.7715, 0.4285, 0.9643], ["Si", 0.7205, 0.0413, 0.8015], ["O", 0.3288, 0.3726, 0.8552], ["O", 0.1388, 0.6094, 0.9854], ["Si", 0.589, 0.0113, 0.717], ["O", 0.5042, 0.8954, 0.7241], ["O", 0.2208, 0.8553, 0.5609], ["Si", 0.1312, 0.1663, 0.7369], ["Si", 0.7897, 0.9783, 0.6496], ["O", 0.4527, 0.6536, 0.5803], ["O", 0.9625, 0.733, 0.9443], ["O", 0.5473, 0.035, 0.4839], ["Si", 0.3996, 0.7529, 0.9121], ["Si", 0.8255, 0.5259, 0.8688], ["Si", 0.713, 0.4753, 0.5705], ["O", 0.7441, 0.9946, 0.6033], ["O", 0.1883, 0.7184, 0.4627], ["O", 0.7754, 0.3104, 0.7605], ["O", 0.8615, 0.1869, 0.5863], ["Si", 0.3015, 0.7742, 0.7882], ["O", 0.2271, 0.6025, 0.662], ["O", 0.4382, 0.4383, 0.5505], ["O", 0.1206, 0.2694, 0.8712], ["Si", 0.5342, 0.3909, 0.518], ["O", 0.2867, 0.8107, 0.7409], ["Si", 0.1254, 0.1299, 0.8824], ["Si", 0.5574, 0.748, 0.591], ["Si", 0.3175, 0.3591, 0.7347], ["Si", 0.4304, 0.9626, 0.6292], ["O", 0.4703, 0.0899, 0.8941], ["Si", 0.8659, 0.3553, 0.9379], ["O", 0.193, 0.0905, 0.5433], ["O", 0.6542, 0.1318, 0.5474], ["O", 0.7173, 0.6899, 0.6967], ["O", 0.4423, 0.5003, 0.6547], ["O", 0.098, 0.7138, 0.6071], ["O", 0.3927, 0.7396, 0.962], ["Si", 0.3886, 0.83, 0.7053], ["O", 0.2987, 0.016, 0.4788], ["O", 0.0068, 0.8771, 0.5502], ["O", 0.3464, 0.9086, 0.6666], ["O", 0.6724, 0.7024, 0.6167], ["O", 0.9913, 0.3507, 0.9629], ["O", 0.429, 0.715, 0.794], ["O", 0.3167, 0.5005, 0.7249], ["O", 0.9086, 0.8844, 0.468], ["Si", 0.1567, 0.5871, 0.6199], ["O", 0.3608, 0.3925, 0.446], ["O", 0.4959, 0.5024, 0.822], ["O", 0.6721, 0.025, 0.7571], ["O", 0.1612, 0.0155, 0.6178], ["O", 0.3085, 0.176, 0.6488], ["O", 0.7988, 0.035, 0.8855], ["O", 0.212, 0.2338, 0.4783], ["O", 0.5353, 0.7271, 0.904], ["O", 0.1533, 0.51, 0.8667], ["O", 0.2412, 0.097, 0.9096], ["Si", 0.831, 0.4325, 0.7802], ["Si", 0.1738, 0.616, 0.4962], ["O", 0.8602, 0.5938, 0.647], ["Si", 0.8724, 0.091, 0.9218], ["O", 0.5137, 0.8517, 0.6195], ["O", 0.6083, 0.0662, 0.8312], ["O", 0.1236, 0.7305, 0.8866], ["O", 0.8796, 0.4162, 0.8943], ["O", 0.6259, 0.1271, 0.9849], ["Si", 0.8978, 0.8926, 0.5193], ["Si", 0.6078, 0.1544, 0.5018], ["O", 0.3933, 0.2987, 0.7013], ["O", 0.9507, 0.3581, 0.7942], ["O", 0.2528, 0.538, 0.5878], ["O", 0.8515, 0.4662, 0.5808], ["Si", 0.6925, 0.5692, 0.7212], ["O", 0.9927, 0.1702, 0.7505], ["O", 0.7803, 0.9195, 0.8184], ["Si", 0.4926, 0.1329, 0.8466], ["Si", 0.696, 0.7189, 0.5223], ["Si", 0.2501, 0.0341, 0.8103], ["O", 0.4147, 0.8427, 0.4473], ["O", 0.2154, 0.6808, 0.8132], ["O", 0.693, 0.5924, 0.5433]]}, "structure_after_r2scan": {"lattice_angstrom": [[11.361, 0.0, 0.0], [0.0, 11.361, 0.0], [0.0, 0.0, 32.943]], "sites_fractional": [["Ge", 0.9819, 0.9766, 0.4319], ["Ge", 0.2518, 0.2697, 0.4267], ["Ge", 0.9824, 0.4656, 0.4319], ["Ge", 0.2725, 0.763, 0.4215], ["Ge", 0.4089, 0.991, 0.4465], ["Ge", 0.7681, 0.2639, 0.4296], ["Ge", 0.4719, 0.4697, 0.4278], ["Ge", 0.7498, 0.7727, 0.4293], ["Ge", 0.1138, 0.3711, 0.3838], ["Ge", 0.3698, 0.1244, 0.3898], ["Ge", 0.1253, 0.8766, 0.3862], ["Ge", 0.3831, 0.6209, 0.3845], ["Ge", 0.6251, 0.3716, 0.3879], ["Ge", 0.8699, 0.117, 0.3883], ["Ge", 0.6089, 0.9044, 0.3924], ["Ge", 0.876, 0.6249, 0.3938], ["Ge", 0.9948, 0.2411, 0.3437], ["Ge", 0.2485, 0.0043, 0.3442], ["Ge", 0.9981, 0.746, 0.3458], ["Ge", 0.2479, 0.4986, 0.3443], ["Ge", 0.5006, 0.245, 0.3455], ["Ge", 0.7457, 0.9947, 0.3441], ["Ge", 0.5109, 0.7554, 0.3457], ["Ge", 0.7501, 0.503, 0.3464], ["Ge", 0.125, 0.125, 0.3018], ["Ge", 0.375, 0.375, 0.3018], ["Ge", 0.125, 0.625, 0.3018], ["Ge", 0.375, 0.875, 0.3018], ["Ge", 0.625, 0.125, 0.3018], ["Ge", 0.875, 0.375, 0.3018], ["Ge", 0.625, 0.625, 0.3018], ["Ge", 0.875, 0.875, 0.3018], ["Ge", 0.0, 0.0, 0.2586], ["Ge", 0.25, 0.25, 0.2586], ["Ge", 0.0, 0.5, 0.2586], ["Ge", 0.25, 0.75, 0.2586], ["Ge", 0.5, 0.0, 0.2586], ["Ge", 0.75, 0.25, 0.2586], ["Ge", 0.5, 0.5, 0.2586], ["Ge", 0.75, 0.75, 0.2586], ["Ge", 0.125, 0.375, 0.2155], ["Ge", 0.375, 0.125, 0.2155], ["Ge", 0.125, 0.875, 0.2155], ["Ge", 0.375, 0.625, 0.2155], ["Ge", 0.625, 0.375, 0.2155], ["Ge", 0.875, 0.125, 0.2155], ["Ge", 0.625, 0.875, 0.2155], ["Ge", 0.875, 0.625, 0.2155], ["Ge", 0.0, 0.25, 0.1724], ["Ge", 0.25, 0.0, 0.1724], ["Ge", 0.0, 0.75, 0.1724], ["Ge", 0.25, 0.5, 0.1724], ["Ge", 0.5, 0.25, 0.1724], ["Ge", 0.75, 0.0, 0.1724], ["Ge", 0.5, 0.75, 0.1724], ["Ge", 0.75, 0.5, 0.1724], ["Ge", 0.125, 0.125, 0.1293], ["Ge", 0.375, 0.375, 0.1293], ["Ge", 0.125, 0.625, 0.1293], ["Ge", 0.375, 0.875, 0.1293], ["Ge", 0.625, 0.125, 0.1293], ["Ge", 0.875, 0.375, 0.1293], ["Ge", 0.625, 0.625, 0.1293], ["Ge", 0.875, 0.875, 0.1293], ["Ge", 0.0003, 0.9994, 0.0831], ["Ge", 0.2481, 0.2543, 0.089], ["Ge", 0.9847, 0.5102, 0.0881], ["Ge", 0.2428, 0.7651, 0.0846], ["Ge", 0.5053, 0.9921, 0.0859], ["Ge", 0.7496, 0.2568, 0.0851], ["Ge", 0.4962, 0.4996, 0.0878], ["Ge", 0.7478, 0.7549, 0.0828], ["Ge", 0.1177, 0.3871, 0.0522], ["Ge", 0.3818, 0.1306, 0.0502], ["Ge", 0.1196, 0.8824, 0.0317], ["Ge", 0.3759, 0.6355, 0.0491], ["Ge", 0.6134, 0.3758, 0.0423], ["Ge", 0.8818, 0.1358, 0.0417], ["Ge", 0.6221, 0.8745, 0.0353], ["Ge", 0.8711, 0.6284, 0.0383], ["Ge", 0.0324, 0.2612, 0.0015], ["Ge", 0.2564, 0.0434, 0.0001], ["Ge", 0.0213, 0.7127, 0.9896], ["Ge", 0.229, 0.5261, 0.014], ["Ge", 0.5116, 0.2231, 0.0007], ["Ge", 0.7362, 0.0337, 0.0001], ["Ge", 0.5027, 0.7172, 0.9972], ["Ge", 0.7164, 0.518, 0.001], ["O", 0.8314, 0.0034, 0.9583], ["O", 0.2847, 0.585, 0.5091], ["O", 0.9258, 0.857, 0.8738], ["Si", 0.41, 0.3654, 0.8172], ["O", 0.9898, 0.0954, 0.9057], ["O", 0.3956, 0.6736, 0.6871], ["O", 0.5735, 0.7751, 0.54], ["Si", 0.2885, 0.3051, 0.9615], ["Si", 0.5389, 0.4094, 0.6479], ["O", 0.799, 0.763, 0.5252], ["O", 0.1722, 0.0653, 0.7627], ["Si", 0.3392, 0.5447, 0.5533], ["Si", 0.6336, 0.6871, 0.872], ["O", 0.4894, 0.1034, 0.7091], ["Si", 0.8626, 0.22, 0.7707], ["O", 0.8618, 0.3228, 0.6408], ["O", 0.6641, 0.9635, 0.6761], ["O", 0.1082, 0.0815, 0.6888], ["O", 0.475, 0.0586, 0.639], ["O", 0.0404, 0.0462, 0.4747], ["O", 0.0273, 0.4725, 0.6179], ["O", 0.3383, 0.3401, 0.7766], ["Si", 0.7515, 0.0714, 0.5617], ["Si", 0.9695, 0.7321, 0.8917], ["Si", 0.4257, 0.1734, 0.6682], ["O", 0.7885, 0.5182, 0.7408], ["O", 0.3071, 0.6436, 0.8866], ["Si", 0.1505, 0.1135, 0.6432], ["Si", 0.1718, 0.088, 0.4896], ["Si", 0.076, 0.7641, 0.5572], ["O", 0.8141, 0.8205, 0.6437], ["O", 0.4961, 0.2574, 0.8305], ["O", 0.3413, 0.8738, 0.8973], ["O", 0.2559, 0.8832, 0.8074], ["O", 0.5713, 0.5852, 0.7509], ["Si", 0.2115, 0.9743, 0.5716], ["O", 0.8747, 0.3638, 0.4506], ["O", 0.8013, 0.1226, 0.7998], ["O", 0.6123, 0.4491, 0.6074], ["O", 0.8121, 0.003, 0.5231], ["O", 0.6655, 0.701, 0.4673], ["O", 0.1906, 0.2027, 0.9826], ["O", 0.8039, 0.2166, 0.9289], ["O", 0.4165, 0.2437, 0.9574], ["O", 0.2209, 0.3569, 0.9237], ["Si", 0.3422, 0.011, 0.9111], ["O", 0.697, 0.1823, 0.4679], ["O", 0.0662, 0.662, 0.5235], ["Si", 0.5193, 0.6138, 0.7948], ["O", 0.6347, 0.36, 0.5355], ["Si", 0.193, 0.3717, 0.8756], ["O", 0.6938, 0.5653, 0.8874], ["O", 0.044, 0.1973, 0.6252], ["O", 0.5172, 0.2704, 0.6461], ["Si", 0.793, 0.8975, 0.8629], ["Si", 0.1897, 0.6308, 0.8586], ["O", 0.5267, 0.4785, 0.4776], ["Si", 0.7498, 0.6909, 0.6454], ["O", 0.6122, 0.6174, 0.9791], ["O", 0.6163, 0.6764, 0.8237], ["Si", 0.8866, 0.4533, 0.6204], ["O", 0.6168, 0.4535, 0.687], ["O", 0.1149, 0.0435, 0.8375], ["O", 0.3412, 0.091, 0.8175], ["O", 0.3479, 0.9793, 0.5822], ["Si", 0.9012, 0.1894, 0.6251], ["O", 0.1564, 0.2805, 0.7317], ["O", 0.3548, 0.0059, 0.9609], ["O", 0.7129, 0.7991, 0.8845], ["O", 0.0844, 0.4938, 0.4717], ["O", 0.8567, 0.0714, 0.6505], ["O", 0.485, 0.2478, 0.4944], ["Si", 0.3248, 0.5533, 0.677], ["O", 0.9043, 0.6256, 0.8681], ["O", 0.7782, 0.4804, 0.8195], ["O", 0.3168, 0.4157, 0.9905], ["O", 0.7657, 0.4272, 0.9613], ["Si", 0.6971, 0.0237, 0.7965], ["O", 0.3181, 0.3687, 0.8544], ["O", 0.1351, 0.607, 0.9806], ["Si", 0.5701, 0.9879, 0.7121], ["O", 0.4862, 0.8712, 0.7181], ["O", 0.1958, 0.8394, 0.5555], ["Si", 0.0998, 0.149, 0.7315], ["Si", 0.7663, 0.9586, 0.6431], ["O", 0.4281, 0.6367, 0.5754], ["O", 0.9547, 0.7276, 0.9414], ["O", 0.5232, 0.0248, 0.4803], ["Si", 0.3851, 0.7421, 0.9095], ["Si", 0.8125, 0.5168, 0.8654], ["Si", 0.6879, 0.4577, 0.5661], ["O", 0.7202, 0.9772, 0.5966], ["O", 0.1679, 0.7069, 0.4558], ["O", 0.7468, 0.3004, 0.7569], ["O", 0.841, 0.1695, 0.5801], ["Si", 0.2847, 0.7598, 0.7853], ["O", 0.2026, 0.5891, 0.6546], ["O", 0.409, 0.4227, 0.5442], ["O", 0.1101, 0.2589, 0.866], ["Si", 0.5092, 0.3788, 0.513], ["O", 0.2697, 0.7887, 0.7372], ["Si", 0.1058, 0.12, 0.8782], ["Si", 0.5338, 0.7306, 0.5854], ["Si", 0.2874, 0.3415, 0.7306], ["Si", 0.4081, 0.9439, 0.6251], ["O", 0.4444, 0.0817, 0.887], ["Si", 0.8543, 0.3484, 0.9346], ["O", 0.177, 0.0729, 0.5379], ["O", 0.6319, 0.1223, 0.542], ["O", 0.6935, 0.674, 0.6904], ["O", 0.4129, 0.4788, 0.6482], ["O", 0.0673, 0.6956, 0.6001], ["O", 0.3915, 0.7341, 0.9593], ["Si", 0.3682, 0.8081, 0.7007], ["O", 0.2661, 0.001, 0.4685], ["O", 0.9829, 0.8661, 0.5442], ["O", 0.3246, 0.8874, 0.6619], ["O", 0.6495, 0.6828, 0.6101], ["O", 0.9813, 0.3372, 0.9584], ["O", 0.4164, 0.7111, 0.7922], ["O", 0.2848, 0.4802, 0.7171], ["O", 0.8837, 0.8705, 0.4622], ["Si", 0.1289, 0.5706, 0.6135], ["O", 0.3415, 0.3908, 0.4388], ["O", 0.4776, 0.4907, 0.8155], ["O", 0.6568, 0.9988, 0.7513], ["O", 0.1386, 0.9991, 0.6128], ["O", 0.2838, 0.1606, 0.6453], ["O", 0.7751, 0.0274, 0.8826], ["O", 0.1943, 0.2218, 0.474], ["O", 0.515, 0.7127, 0.8955], ["O", 0.1359, 0.4986, 0.865], ["O", 0.2181, 0.0802, 0.9057], ["Si", 0.8095, 0.4206, 0.7759], ["Si", 0.1543, 0.6067, 0.4904], ["O", 0.8348, 0.5743, 0.6408], ["Si", 0.8517, 0.0861, 0.9181], ["O", 0.4931, 0.8354, 0.6139], ["O", 0.5798, 0.0485, 0.8236], ["O", 0.1054, 0.726, 0.8799], ["O", 0.8687, 0.408, 0.8907], ["O", 0.6194, 0.1252, 0.9819], ["Si", 0.8719, 0.8788, 0.5145], ["Si", 0.5858, 0.145, 0.4965], ["O", 0.3704, 0.2738, 0.7009], ["O", 0.9288, 0.3425, 0.7871], ["O", 0.2228, 0.524, 0.5801], ["O", 0.8263, 0.4448, 0.5756], ["Si", 0.6677, 0.5558, 0.7163], ["O", 0.9597, 0.1556, 0.7429], ["O", 0.7599, 0.9072, 0.8158], ["Si", 0.4665, 0.1197, 0.8392], ["Si", 0.6742, 0.7006, 0.5169], ["Si", 0.2221, 0.0206, 0.8052], ["O", 0.4009, 0.8361, 0.4408], ["O", 0.2056, 0.6618, 0.8106], ["O", 0.674, 0.5738, 0.5376]]}, "definitions": "The barrier for holes is the channel's valence edge less the insulator's, and that for electrons is the insulator's conduction edge less the channel's. By our own rule, the glass's valence edge passes over one filled level for every 20 anions, which in oxides usually puts it 0.2 to 0.7 eV under the highest, and with nitrogen can put it further. Its conduction edge passes over up to as many empty levels that are spread over fewer than ten atoms.", "run_times": ["r²SCAN and HSE06 on the channel's crystal in our DFT code (8 atoms): 44 s on 16 vCPUs (Intel Xeon).", "melt, quench and vibrations of the glass with PET-MAD, 6 runs (117 atoms): 2,438 to 2,602 s each on 4 vCPUs (AMD EPYC).", "r²SCAN relaxation of the glass in our DFT code, 6 runs (117 atoms): 114 to 294 s each on 16 vCPUs (AMD EPYC, Intel Xeon).", "levels of the glass in our DFT code, once with HSE06 and twice with dielectric-dependent PBE0, 6 runs (117 atoms): 205 to 374 s each on 16 vCPUs (AMD EPYC, Intel Xeon).", "melt and quench of the insulator on the channel with PET-MAD, 10 runs (245 atoms): 572 to 2,098 s each on 16 vCPUs (AMD EPYC, Intel Xeon).", "r²SCAN relaxation of the stack in our DFT code, 10 runs (245 atoms): 222 to 817 s each on 16 vCPUs (AMD EPYC, Intel Xeon)."]}